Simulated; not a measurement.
{"formula": "WCo3", "space_group": "Pm-3m", "property": "electric field gradients and quadrupole couplings", "method": {"name": "r²SCAN", "program": "dft", "known_error": "In our tests on 74 crystals, none a known magnet or with a U, 83 quadrupole couplings lay typically 10% from the measured ones, but small ones can be far off, and in four salts with nearly degenerate d orbitals Fe's Mössbauer splittings were mostly 1.6 to 3 times too large."}, "notes": ["The gradients are for atoms at rest. Vzz is the tensor's principal value of largest size. A coupling is the size of eQVzz/h, for the isotope's tabulated quadrupole moment Q (Stone, IAEA, INDC(NDS)-0833, 2021).", "Spin–orbit coupling is left out, which can move the gradients at and beside W. In our tests it moved some heavy elements' by next to nothing, and Bi's in Bi₂Se₃ by over half.", "The gradients are those of the magnetic state, whose order, uneven filling of the orbitals or slight distortion can give a site a gradient or an asymmetry that the structure's symmetry forbids. Where it makes a site's atoms differ, the largest is given. An NQR line leaves out the hyperfine field of that order, which would split it.", "The remaining notes are on the crystal's structure and ground state.", "r²SCAN puts the magnetic metals Cr, Fe and Co too low in energy beside many of their compounds, so one that has been made can seem unstable, most of all where that element is among its competing phases.", "r²SCAN can give a metal moments that are too large, or that the real one lacks, and can choose the wrong order."], "values": {"sites": {"W": {"Vzz_1e21_V_per_m2": 0.0}, "Co": {"Vzz_1e21_V_per_m2": 0.22, "asymmetry": 0.0, "Vzz_axis": "along ⟨100⟩", "isotope": "59Co", "quadrupole_coupling_size_MHz": 2.25, "highest_NQR_line_MHz": 0.481}}}, "structure": {"cell": {"a": 3.565}, "sites": [["W", "1a", 0, 0, 0], ["Co", "3c", 0, 0.5, 0.5]], "relaxed_in": "r²SCAN", "starting_structure": "a calculated one from the Open Quantum Materials Database"}, "ground_state": {"method": "r²SCAN", "program": "dft", "energy_above_hull_meV_per_atom": 147, "magnetic_order": "ferromagnetic"}, "notes_on_the_results": {"notes": ["Among the atoms of Co, Vzz lies along 3 different directions.", "By Löwdin's projections, Co's d orbitals hold 7.88 electrons, and dxy + dx²−y² − (dxz + dyz)/2 − dz² is −0.01, with z along the axis of Vzz. These counts move charge from anions to cations, so they compare only between sites with like neighbours, and to about 0.03 electron. A positive imbalance makes Vzz more positive, but uneven p orbitals, which aren't counted, often outweigh it.", "The remaining notes are on the crystal's structure and ground state.", "Another structure of this formula, a measured one (COD 1524836) in space group P6_3/mmc, lies 59 meV per atom below the crystal."]}, "run_times": {"this_property": ["r²SCAN single point with electric field gradients (4 atoms, 21,296 k-points, spin-polarised): 28 s on 16 vCPUs (AMD EPYC).", "r²SCAN single point with electric field gradients (4 atoms, 8,788 k-points, spin-polarised): 38 s on 4 vCPUs (AMD EPYC).", "r²SCAN single point (4 atoms, 5,488 k-points, spin-polarised): 27 s on 4 vCPUs (AMD EPYC).", "Together these used 12 vCPU-minutes."]}}